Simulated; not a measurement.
{"formula": "ZnCoSi2O6", "space_group": "C2/c", "property": "band gap", "method": {"name": "HSE06, without phonons or spin–orbit coupling", "program": "dft", "known_error": "In our tests on 44 magnetic insulators of 3d metals, HSE06 missed the measured gap, mostly an edge of absorption, by 0.7 eV on average, and was usually too wide."}, "notes": ["Whether the gap is direct is judged in the zone of the magnetic cell, which is twice as large as the crystal's primitive cell and folds its bands.", "Excitations within a partly filled d shell can absorb light far below this gap.", "The remaining notes are on the crystal's structure and ground state.", "r²SCAN+U can choose the wrong magnetic order, or give one to a crystal that really has none."], "structure": {"cell": {"a": 9.753, "b": 9.132, "c": 5.304, "beta": 111.01}, "sites": [["Zn", "4e", 0, 0.2357, 0.25], ["Co", "4e", 0, 0.8981, 0.25], ["Si", "8f", 0.1961, 0.4154, 0.7298], ["O", "8f", 0.1201, 0.259, 0.6241], ["O", "8f", 0.1246, 0.084, 0.1514], ["O", "8f", 0.1427, 0.4732, 0.9709]], "relaxed_in": "r²SCAN+U (U = 2.3 eV on Co)", "starting_structure": "a calculated one from the Materials Project"}, "values": {"band_gap_eV": 4.58, "gap_type": "direct", "least_direct_gap_eV": 4.58, "sizes_of_the_largest_moments_within_atomic_spheres_μB": {"Co": 2.63}}, "ground_state": {"method": "r²SCAN+U", "program": "dft", "energy_above_hull_meV_per_atom": 12, "band_gap_eV": 3.72, "magnetic_order": "antiferromagnetic"}, "run_times": {"this_property": ["HSE06 single point with band energies (40 atoms, 12 k-points, bands at 7 k-points, spin-polarised): 3.4 min on 16 vCPUs (AMD EPYC)."]}}